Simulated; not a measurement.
{"formula": "BeI2", "space_group": "I4_1/acd", "property": "relaxed structure and ground state", "method": {"name": "r²SCANh", "program": "dft", "in_general": "The crystal is relaxed with density functional theory in a plane-wave PAW code, using r²SCANh, a hybrid of r²SCAN with a tenth of exact exchange, with spin. DFT starts from a learned potential's guess (PET-MAD or PET-OMat) where that lies near the starting structure, and from the starting structure too where the guess goes far. A few collinear magnetic orders are tried wherever a moment survives, and the relaxation keeps the starting symmetry unless such an order lowers it. All this is at 0 K, for perfectly ordered crystals, without zero-point energy, spin–orbit coupling, a Hubbard U or long-range dispersion forces. Here r²SCAN relaxes each crystal first and searches its magnetic orders. r²SCANh then relaxes it again on a coarser k-mesh, and its energy is corrected to the usual mesh by the change that r²SCAN shows between the two. That leaves an error of about 2 meV per atom in an insulator, and up to 20 in a metal. Where both functionals give a crystal no moments and a gap of over 0.15 eV, and r²SCAN shows that the coarser mesh displaces its structure, that is corrected in the same way.", "caveats": ["Spin–orbit coupling, which is left out, may narrow this gap. In our tests on 207 iodides, pooled over methods from PBE and r²SCAN to hybrids and G₀W₀, it took 0.2 eV off the gap in the median, and up to 0.5."]}, "structure": {"origin_choice": 2, "cell": {"a": 12.714, "c": 21.15}, "sites": [["Be", "32g", 0.0854, 0.1261, 0.3112], ["I", "16d", 0, 0.25, 0.0089], ["I", "16e", 0.1876, 0, 0.25], ["I", "32g", 0.0375, 0.0307, 0.8757]], "relaxed_in": "r²SCANh", "starting_structure": "a measured one from the Crystallography Open Database", "before_relaxation": {"space_group": "I4_1/acd", "origin_choice": 2, "cell": {"a": 12.19, "c": 21.325}, "sites": [["Be", "32g", 0.094, 0.127, 0.3118], ["I", "16d", 0, 0.25, 0.0073], ["I", "16e", 0.2057, 0, 0.25], ["I", "32g", 0.0277, 0.0202, 0.8757]]}}, "values": {"volume_Å3_per_atom": 35.61, "density_g_per_cm3": 4.09, "formation_energy_eV_per_atom": -0.7, "band_gap_eV": 5.23, "least_direct_gap_eV": 5.23, "magnetic_order": "none"}, "measured": ["Measured at an unlisted temperature: a = 12.190 Å and c = 21.325 Å (Zhurnal Neorganicheskoi Khimii 45, 1619, 2000; COD 1526855). The relaxed volume is 7.9% larger. In the measured cell, the relaxed fractional coordinates put every atom within 0.23 Å of its measured place."], "notes_on_the_results": {"notes": ["Relaxed BeI₂: space group I4_1/acd, 48 atoms in the primitive cell, 35.61 Å³ per atom, 4.09 g/cm³", "Neighbours: Be has 4 I at 2.40 to 2.44 Å [BeI₄ tetrahedron, angles 102 to 113°]. I1 has 2 Be at 2.42 Å (104° apart). I2 has 2 Be at 2.44 Å (116° apart). I3 has 2 Be at 2.40 and 2.43 Å (105° apart). The shortest Be–Be distance is 3.82 Å.", "Formation energy: −0.700 eV per atom, from hcp Be (space group P6_3/mmc) and solid I₂ (space group Cmce).", "Magnetism: no moments.", "r²SCAN had relaxed the crystal to 35.68 Å³ per atom.", "Band gap (r²SCANh): 5.23 eV, direct, at a point near k = (0, 0, 0.28). Spin–orbit coupling, which is left out, may narrow this gap. In our tests on 207 iodides, pooled over methods from PBE and r²SCAN to hybrids and G₀W₀, it took 0.2 eV off the gap in the median, and up to 0.5. On this structure r²SCAN's gap is 4.64 eV, and direct. Here k is in the reciprocal axes of the conventional cell."]}, "run_times": {"this_calculation": ["The learned potential PET-MAD, first guess at the structure, which DFT may not use (48 atoms): 15 s on 4 vCPUs (AMD EPYC).", "r²SCAN single point, 2 runs (48 atoms): 12 s (3×3×3 k-mesh) and 21 s (2×2×2 k-mesh, spin-polarised) on 16 vCPUs (AMD EPYC).", "r²SCAN single point (48 atoms, 4 k-points): 63 s on 4 vCPUs (Intel Xeon).", "r²SCAN relaxation, 3 runs (48 atoms): from 14 s (2×2×2 k-mesh, 2 steps) to 26 s (2×2×2 k-mesh, 5 steps) on 16 vCPUs (AMD EPYC), summing to 61 s.", "r²SCANh relaxation (48 atoms, 4 k-points, 4 steps): 1.9 min on 32 vCPUs (Intel Xeon).", "r²SCAN single point with band energies, 3 runs (48 atoms, 2×2×2 k-mesh): from 15 s (bands at 6 k-points) to 29 s (bands at 15 k-points) on 16 vCPUs (AMD EPYC), summing to 63 s.", "r²SCANh single point with band energies (48 atoms, 4 k-points, bands at 1 k-point): 40 s on 32 vCPUs (AMD EPYC).", "Together these used 2.2 vCPU-hours."]}}